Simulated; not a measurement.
{"formula": "TiCu2Zn3", "space_group": "P4/mmm", "property": "a calculation that gave no result", "of": {"calculation": "the spins' linear response", "settings": {"transition": "Néel", "functional": "r2SCAN"}}, "method": {"name": "the spins' linear response, for the crystal as relaxed in r²SCAN", "program": "dft"}, "notes": ["The remaining notes are on the crystal's structure and ground state.", "r²SCAN can give a metal moments that are too large, or that the real one lacks, and can choose the wrong order."], "caution": "The crystal's structure or ground state is in some doubt; see the notes after the results.", "structure": {"cell": {"a": 2.839, "c": 9.987}, "sites": [["Ti", "1a", 0, 0, 0], ["Cu", "2g", 0, 0, 0.3451], ["Zn", "1d", 0.5, 0.5, 0.5], ["Zn", "2h", 0.5, 0.5, 0.1913]], "relaxed_in": "r²SCAN", "starting_structure": "a calculated one from the Alexandria database"}, "ground_state": {"method": "r²SCAN", "program": "dft", "energy_above_hull_meV_per_atom": 22, "magnetic_order": "antiferromagnetic", "kind_of_order_is_decided_in_this_method": false}, "notes_on_the_results": {"notes": ["The calculation in r²SCAN gave no ordering temperature. The response couldn't be completed, as happens where a moment dies on the finer mesh or the state is unstable, so there are no values.", "The remaining notes are on the crystal's structure and ground state.", "The magnetic order is undecided, since the lowest states are too close to rank with confidence."]}, "run_times": {"this_calculation": ["r²SCAN single point (12 atoms, 98 k-points, spin-polarised, light settings): 12 s on 4 vCPUs (AMD EPYC).", "r²SCAN single point with exchange couplings, stopped by an error (12 atoms, 867 k-points, spin-polarised): 80 s on 16 vCPUs (AMD EPYC).", "Together these used 22 vCPU-minutes."]}}